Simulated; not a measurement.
{"formula": "Cs4GeSiS6", "space_group": "Cm", "property": "spin–orbit splittings at the band edges", "method": {"name": "r²SCAN with spin–orbit coupling", "program": "dft", "known_error": "In our tests on 11 semiconductors with no atom heavier than tellurium, r²SCAN's split-off energies were typically 5% under the measured ones (in Carrier and Wei, arXiv:cond-mat/0403409), while its gaps are usually too narrow, and its spin splittings have had only one test against measurement (Sakano et al., arXiv:1205.3005)."}, "notes": ["The bands, and so the gap, were made self-consistent with spin–orbit coupling, with no atom moved.", "Coordinates of k are in the reciprocal axes of the conventional cell.", "The remaining notes are on the crystal's structure and ground state.", "The gap in r²SCAN+rVV10 is typically 20 to 30% too narrow, by our tests."], "values": {"r²SCAN_gap_without_the_coupling_eV": 2.96, "r²SCAN_gap_with_the_coupling_eV": 2.96, "valence_top_at": "Γ", "conduction_bottom_at": "zone-boundary point k = (1, 0, −0.5)", "valence_spin_splitting_meV": 0, "valence_spin_splitting_coefficient_α_eV_Å": "under 0.05", "conduction_spin_splitting_meV": 0, "conduction_spin_splitting_coefficient_α_eV_Å": "under 0.05"}, "structure": {"cell": {"a": 13.625, "b": 7.14, "c": 9.872, "beta": 124.65}, "sites": [["Cs", "2a", 0, 0, 0], ["Cs", "2a", 0.1582, 0, 0.7144], ["Cs", "2a", 0.3754, 0, 0.5399], ["Cs", "2a", 0.7778, 0, 0.1707], ["Ge", "2a", 0.6909, 0, 0.536], ["Si", "2a", 0.4634, 0, 0.1798], ["S", "2a", 0.2945, 0, 0.1338], ["S", "2a", 0.4687, 0, 0.9739], ["S", "2a", 0.6854, 0, 0.7499], ["S", "2a", 0.8651, 0, 0.5794], ["S", "4b", 0.0721, 0.2699, 0.3511]], "relaxed_in": "r²SCAN+rVV10", "starting_structure": "a calculated one from the Open Quantum Materials Database"}, "ground_state": {"method": "r²SCAN+rVV10", "program": "dft", "energy_above_hull_meV_per_atom": 1, "magnetic_order": "none"}, "notes_on_the_results": {"notes": ["Without the coupling, neither edge is a threefold level that lies clear of the other bands, so no split-off energy is given.", "Spins at the valence edge: the band's two branches lie within 1 meV of each other. Near Γ they have no splitting that is linear in k, or one with a coefficient under 0.05 eV Å.", "Spins at the conduction edge: the band's two branches lie within 1 meV of each other. Near the zone-boundary point k = (1, 0, −0.5) they have no splitting that is linear in k, or one with a coefficient under 0.05 eV Å. The fit gives about 0.033, which is too small to be resolved here.", "The remaining notes are on the crystal's structure and ground state.", "The crystal's relaxation began in space group P1 with 12 atoms in the primitive cell, and ended within 0.03 Å of the higher symmetry of space group Cm."]}, "run_times": {"this_property": ["r²SCAN single point (12 atoms, 36 k-points): 30 s on 4 vCPUs (Intel Xeon).", "r²SCAN single point (12 atoms, 120 k-points): 8 s on 16 vCPUs (AMD EPYC).", "r²SCAN single point with band energies, 2 runs (12 atoms, 36 k-points): 12 s (bands at 45 k-points) and 14 s (bands at 105 k-points) on 16 vCPUs (AMD EPYC).", "r²SCAN single point with band energies (12 atoms, 36 k-points, bands at 15 k-points): 35 s on 4 vCPUs (Intel Xeon).", "r²SCAN+SOC single point with band energies (12 atoms, 36 k-points, with a search for the band edges over many further k-points): 46 s on 16 vCPUs (AMD EPYC).", "Together these used 26 vCPU-minutes."]}}